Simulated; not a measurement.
{"formula": "FrK4I5", "space_group": "Immm", "property": "refractive index and optical absorption", "method": {"name": "r²SCAN with spin–orbit coupling, by independent particles, with the shift that would give HSE06's gap without the coupling, and without excitons, local fields or phonons", "program": "dft", "known_error": "In our tests it missed 15 measured gaps of compounds of Tl, Pb or Bi by 0.4 eV on average, mostly too low, and eight refractive indices were 4% too high."}, "notes": ["Each transition is smeared by 0.1 eV, which limits how well an onset is placed.", "The onsets rest on HSE06's gap, which is too narrow in such halides, and leave out excitons, which lower a real edge and so take back part of that error. In our tests on five, that gap lay from 1.5 eV under the measured edge of absorption to 0.3 above it.", "The remaining notes are on the crystal's structure and ground state.", "Nearly all the compounds of Fr from which the hull is built are copies of like elements' compounds, so a missing competing phase is likelier than usual.", "The gap of a halide in r²SCAN+rVV10 is typically 25 to 35% too narrow, by our tests.", "With spin–orbit coupling a gap in r²SCAN+rVV10 is usually too narrow, so it needn't be nearer the real one than the gap without."], "values": {"refractive_index_at_long_wavelengths": 1.72, "electronic_permittivity": 2.97, "refractive_index_at_589_nm": 1.76, "refractive_index_at_589_nm_by_polarisation": {"along a": 1.76, "along b": 1.77, "along c": 1.77}, "birefringence_at_long_wavelengths": 0.005, "birefringence_at_589_nm": 0.006, "abbe_number": 26, "onset_of_direct_absorption_at_1_per_μm_eV": 4.52, "onset_above_band_gap_eV": 0.03, "onset_of_direct_absorption_at_10_per_μm_eV": 5.46, "direct_absorption_at_589_nm_per_μm": 0, "efficiency_of_an_ideal_solar_cell_0.5_μm_thick_by_direct_absorption_percent": 0.0}, "structure": {"cell": {"a": 5.027, "b": 7.269, "c": 25.527}, "sites": [["Fr", "2a", 0, 0, 0], ["K", "4i", 0, 0, 0.2066], ["K", "4i", 0, 0, 0.3982], ["I", "2d", 0.5, 0, 0.5], ["I", "4j", 0.5, 0, 0.113], ["I", "4j", 0.5, 0, 0.3024]], "relaxed_in": "r²SCAN+rVV10", "starting_structure": "a guess, made by putting other elements into another crystal's structure, with its cell estimated from like compounds, by learned potentials and a fit to DFT's volumes"}, "ground_state": {"method": "r²SCAN+rVV10", "program": "dft", "energy_above_hull_meV_per_atom": 31, "magnetic_order": "none"}, "notes_on_the_results": {"notes": ["Every transition is moved up by 0.38 eV, which without the coupling would make the least direct gap 4.80 eV, as in HSE06. The coupling narrows r²SCAN's least direct gap by 0.31 eV, to 4.11 eV, which the shift makes 4.49 eV. It narrows r²SCAN's band gap by 0.31 eV, and the same change turns the 4.80 eV in HSE06 into 4.49 eV.", "The polarisations' onsets lie close together: their spread, from where one reaches 1 per μm to where all do, is 0.02 eV.", "Up to 11 eV, the mean ε₂, smoothed by 0.1 eV, has peaks of 4.7 at 6.9 eV and 4.6 at 8.2 eV.", "Without the coupling, by the same functional and shift, absorption would reach 1 per μm at 4.82 eV, which is 0.02 eV above its band gap of 4.80 eV; the index at 589 nm would be 1.76; the Abbe number would be 26.8; a film's efficiency would be 0.0%."]}, "run_times": {"this_property": ["r²SCAN single point, 2 runs (10 atoms): 27 s (25 k-points) and 50 s (96 k-points) on 4 vCPUs (Intel Xeon).", "r²SCAN single point with band energies, 2 runs (10 atoms, 25 k-points): 32 s (bands at 10 k-points) and 49 s (bands at 36 k-points) on 4 vCPUs (Intel Xeon).", "HSE06 single point with band energies (10 atoms, 15 k-points, bands at 5 k-points): 29 s on 32 vCPUs (Intel Xeon).", "r²SCAN+SOC single point with band energies (10 atoms, 25 k-points, with a search for the band edges over many further k-points): 5.1 min on 16 vCPUs (Intel Xeon).", "r²SCAN+SOC single point with independent-particle optics (10 atoms, 48 k-points, 1,296-point k-mesh for the optics, 154 empty bands): 39 min on 32 vCPUs (Intel Xeon).", "r²SCAN single point with independent-particle optics (10 atoms, 48 k-points, 1,296-point k-mesh for the optics, 77 empty bands): 4.5 min on 16 vCPUs (Intel Xeon).", "r²SCAN single point with independent-particle optics (10 atoms, 40 k-points, 77 empty bands, k·p interpolation between the k-points): 9.3 min on 4 vCPUs (Intel Xeon).", "Together these used 24 vCPU-hours."]}}